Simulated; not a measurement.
{"formula": "SrAg2Zn9", "space_group": "R-3m", "property": "plasma frequency and Fermi velocity", "method": {"name": "r²SCAN", "program": "The DFT code and BoltzTraP2 26.3.1", "known_error": "In our tests on 28 metals, its plasma frequencies missed the measured ones by 13% in the median and were mostly too high, most of all in the magnets Fe and FeSn, at 1.7 and 2.6 times the measured."}, "notes": ["BoltzTraP2 interpolated the bands from 826 irreducible k-points. The sums over the Fermi surface are at 300 K, without spin–orbit coupling. The plasma frequency is Drude's, unscreened. All electrons are taken to have one mean free path λ, which isn't calculated. Correlations that make electrons heavier are left out."], "values": {"plasma_frequency_eV": 3.87, "rms_fermi_velocity_1e5_m_per_s": 6.54, "resistivity_times_mean_free_path_1e-16_ohm_m2": 23.7, "lowest_plasma_frequency_eV": 3.39, "highest_plasma_frequency_eV": 4.09, "resistivity_times_mean_free_path_along_best_axis_1e-16_ohm_m2": 21.8, "resistivity_times_mean_free_path_along_worst_axis_1e-16_ohm_m2": 28.8}, "structure": {"cell": {"a": 5.232, "c": 24.867}, "sites": [["Sr", "3a", 0, 0, 0], ["Ag", "6c", 0, 0, 0.1405], ["Zn", "3b", 0, 0, 0.5], ["Zn", "6c", 0, 0, 0.3335], ["Zn", "18h", 0.1635, 0.8365, 0.2456]], "relaxed_in": "r²SCAN", "starting_structure": "a calculated one from the Alexandria database"}, "ground_state": {"method": "r²SCAN", "program": "dft", "energy_above_hull_meV_per_atom": 76, "magnetic_order": "none"}, "notes_on_the_results": {"notes": ["The plasma frequency is 4.09 eV in the ab plane and 3.39 along c, with a root mean square of 3.87. On their own k-mesh, these sums have 0.22 states per eV and atom at the Fermi level.", "The resistivity times λ is 21.8 × 10⁻¹⁶ Ω m² in the ab plane and 28.8 along c, with a harmonic mean of 23.7."]}, "run_times": {"this_property": ["r²SCAN single point with band energies (12 atoms, 256 k-points, bands at 48 k-points): 13 s on 4 vCPUs (AMD EPYC).", "r²SCAN single point with band energies, 6 runs (12 atoms, 256 k-points): from 13 s (bands at 132 k-points) to 30 s (bands at 320 k-points) on 16 vCPUs (Intel Xeon), summing to 2.3 min.", "BoltzTraP2, band interpolation and Boltzmann transport, 4 runs (12 atoms): from 7 s (4 bands, 132 irreducible k-points) to 11 s (5 bands, 826 irreducible k-points) on 4 vCPUs, summing to 36 s.", "Together these used 40 vCPU-minutes."]}}